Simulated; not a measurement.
{"reaction": "NbF4(NHtBu) → NbF4 + NHtBu", "what": "Loss of NHtBu from (tert-butylamido)tetrafluoroniobium as a radical, in the gas", "ligands": {"NHtBu": "tert-butylamido"}, "about": "Each species is calculated as one uncharged molecule in vacuum, in its lowest form found, whatever its form in a real solid, liquid or vapour. Molecules are chosen to fill series, and some have never been made.", "series": ["Loss of X from NbF4X as a radical, in the gas"], "method": {"program": "Our DFT code, in Gaussian basis sets, with all electrons and scalar relativity (X2C).", "structures": "Shapes, conformers and spins were searched with the learned potential OrbMol-v2. The lowest few of each spin were then relaxed in PBE0-D3(BJ), which also gave the harmonic vibrations. That used x2c-TZVPPall on C and H, and the energies' basis on other atoms.", "energies": "Single points on those structures, each with a search for lower electronic states, in x2c-TZVPPall (quadruple zeta from K on) with added diffuse functions, and with no counterpoise correction. Open shells are unrestricted, and so is a singlet where that lowers it. Each species has the spin that is lowest in ωB97M-V, which is the main method. ωB97M(2) is a double hybrid. Its second-order term can fail badly for a partly filled d shell, above all in the first row.", "CCSD(T)": "On restricted Hartree–Fock orbitals, in x2c-TZVPPall, plus MP2's change on going to x2c-QZVPPall with added diffuse functions. Hf to Hg instead have cc-pwCVTZ-PP and cc-pwCVQZ-PP, with core potentials. The valence is correlated, with any shells just under it, and the rest is frozen. It isn't extrapolated to a complete basis.", "ωB97M-V in PySCF": "A repeat in a second code, PySCF, on the same structures, in def2-TZVPPD, which has core potentials beyond Kr and otherwise no relativity.", "thermal_terms": "An ideal gas at 1 bar, of rigid rotors with PBE0-D3(BJ)'s unscaled harmonic vibrations. The entropy of modes under about 100 cm⁻¹ is damped by Grimme's formula. Only one conformer counts, so entropies and free energies of floppy molecules are rough. All the methods share these terms, and the spin–orbit shift.", "charges_and_bond_orders": "Intrinsic charges and spin populations come from our DFT code's own form of intrinsic atomic orbitals, and bond orders are Wiberg–Mayer indices in similar orbitals.", "spin_orbit_coupling": "Its shift is that of self-consistent two-component PBE0, in a triple-zeta basis with spin–orbit core potentials on heavy atoms. A light degenerate radical has its first-order lowering instead, and a free F, Cl or Br atom has its hydride's shift plus that lowering (an atom's from our DFT code's built-in PBE atom)."}, "check_against_measurements": "This reaction counts as unchecked, as the check had too few cases like it. On 30 measured transition metals' bond enthalpies (nearly all to F, Cl or methyl, and none of them to Zr or Hf), ωB97M-V is off by a mean of 18 kJ/mol (4.8%), and passes the marks that were set beforehand.", "check_of_the_search": "Of 139 random reactions that were searched again, with 2.5 times the effort and other random starts, 0 of 263 species and 2 of 32 saddles came out over 4 kJ/mol lower. The largest fall in a barrier was 41 kJ/mol (13%). The reaction enthalpies moved by a mean of 0.1 kJ/mol (0.04%). That leaves out 1 whose repeat hadn't ended.", "products_less_reactants": {"enthalpy_at_298_K_kJ_per_mol": {"ωB97M-V": 318.0, "PBE0-D3(BJ)": 313.6, "r²SCAN-D4": 321.6, "ωB97M(2)": 333.1, "CCSD(T)": 333.4, "ωB97M-V in PySCF": 319.5}, "agreement": "The 6 values agree on its sign. They span 20 kJ/mol, or 6% of ωB97M-V's.", "its_parts_kJ_per_mol": {"ωB97M-V electronic energy": 329.4, "spin–orbit shift": -0.2, "PBE0-D3(BJ) zero-point energy": -12.7, "heating to 298 K": 1.5}, "PBE0-D3(BJ)_entropy_at_298_K_J_per_mol_K": 194, "ωB97M-V_Gibbs_energy_at_1_bar_kJ_per_mol": {"298 K": 260, "500 K": 219, "700 K": 177}, "D3(BJ)_dispersion's_part_of_PBE0's_value_kJ_per_mol": 15.6}, "the_broken_bond_in_PBE0-D3(BJ)": {"ligand": "NHtBu", "distances_Å": {"Nb–N": 1.925}, "bond_order": 1.16, "relaxed_force_constant_N_per_m": 388, "ligand's_intrinsic_charge_e": -0.14, "ligand's_Bader_charge_e": -0.35, "electronic_energy_to_part_the_unrelaxed_fragments_kJ_per_mol": 403, "their_relaxation_afterwards_kJ_per_mol": {"the rest": -62, "the ligand": -16}}, "ceilings_on_the_rate": {"method": "A rough ceiling, as no path was searched: the equilibrium constant, times the rate at which the two products would rejoin if every collision of hard spheres 5 Å across did so, and at most kT/h. A barrier to rejoining, a change of spin or the need to line up makes the real rate lower, perhaps by powers of ten. It's the forward rate alone, in the high-pressure limit, so a small molecule at a reactor's pressure can be far slower, and a surface far faster. The rates aren't checked against measurements, and an error of 10 kJ/mol changes one 8-fold at 300 °C. The methods share their entropies, whose error can be tenfold too, and isn't in the spread.", "200 °C": {"log10_of_the_rate_per_s": {"ωB97M-V": -15.0, "PBE0-D3(BJ)": -14.5, "r²SCAN-D4": -15.4, "ωB97M(2)": -16.7, "CCSD(T)": -16.7}, "spread_across_methods_in_powers_of_ten": 2.2, "in_ωB97M-V": {"set_by": "the products' parting", "ΔH_kJ_per_mol": 316, "log10_of_the_prefactor_of_exp(−ΔH/RT)_per_s": 19.9}}, "300 °C": {"log10_of_the_rate_per_s": {"ωB97M-V": -8.9, "PBE0-D3(BJ)": -8.5, "r²SCAN-D4": -9.2, "ωB97M(2)": -10.2, "CCSD(T)": -10.3}, "spread_across_methods_in_powers_of_ten": 1.8, "in_ωB97M-V": {"set_by": "the products' parting", "ΔH_kJ_per_mol": 315, "log10_of_the_prefactor_of_exp(−ΔH/RT)_per_s": 19.9}}, "400 °C": {"log10_of_the_rate_per_s": {"ωB97M-V": -4.5, "PBE0-D3(BJ)": -4.2, "r²SCAN-D4": -4.8, "ωB97M(2)": -5.7, "CCSD(T)": -5.7}, "spread_across_methods_in_powers_of_ten": 1.5, "in_ωB97M-V": {"set_by": "the products' parting", "ΔH_kJ_per_mol": 314, "log10_of_the_prefactor_of_exp(−ΔH/RT)_per_s": 19.8}}}, "species": [{"species": "NbF4(NHtBu)", "name": "(tert-butylamido)tetrafluoroniobium", "formula": "C4H10F4NNb", "spin": "singlet", "starts_relaxed": {"by the learned potential": 32, "by DFT, until clearly higher": 2}, "in_PBE0-D3(BJ)": {"bonds_to_the_centre": [{"ligand": "F", "count": 2, "distances_Å": {"Nb–F": 1.86}, "bond_order": 0.79, "relaxed_force_constant_N_per_m": 414, "ligand's_intrinsic_charge_e": -0.47}, {"ligand": "F", "count": 2, "distances_Å": {"Nb–F": 1.876}, "bond_order": 0.79, "relaxed_force_constant_N_per_m": 395, "ligand's_intrinsic_charge_e": -0.49}, {"ligand": "NHtBu", "count": 1, "distances_Å": {"Nb–N": 1.925}, "bond_order": 1.16, "relaxed_force_constant_N_per_m": 388, "ligand's_intrinsic_charge_e": -0.14}], "angles_degrees": {"F–Nb–F": [90, 91, 126, 178], "F–Nb–N": [88, 90, 117]}, "centre's_charge_e": {"intrinsic": 2.05, "Bader": 2.98}, "dipole_moment_D": 3.69, "highest_filled_level_eV": -8.18, "orbital_gap_eV": 5.29, "zero_point_energy_kJ_per_mol": 386.2, "entropy_at_298_K_J_per_mol_K": 473, "strongest_harmonic_infrared_bands_[cm⁻¹,km/mol]": [[674, 294], [686, 138], [704, 223], [1009, 96], [1231, 114]], "atoms_Å": "Nb 0.000 0.000 0.000; F 1.825 0.216 0.283; F -1.151 -1.066 0.998; F -0.364 1.466 1.112; F 0.336 -1.430 -1.162; C -1.711 2.074 -3.400; C -1.041 0.805 -2.889; C 0.275 0.583 -3.627; C -1.974 -0.385 -3.085; N -0.780 1.004 -1.446; H -1.060 2.941 -3.262; H -2.654 2.255 -2.878; H -1.928 1.982 -4.465; H 0.774 -0.319 -3.275; H 0.088 0.472 -4.697; H 0.944 1.433 -3.481; H -2.198 -0.512 -4.146; H -1.516 -1.305 -2.723; H -2.912 -0.228 -2.551; H -1.093 1.913 -1.126"}}, {"species": "NbF4", "name": "niobium tetrafluoride", "formula": "F4Nb", "spin": "doublet", "⟨S²⟩_in_ωB97M-V": 0.751, "starts_relaxed": {"by the learned potential": 16, "by DFT, until clearly higher": 6}, "in_PBE0-D3(BJ)": {"bonds_to_the_centre": [{"ligand": "F", "count": 4, "distances_Å": {"Nb–F": 1.856}, "bond_order": 0.85, "relaxed_force_constant_N_per_m": 442, "ligand's_intrinsic_charge_e": -0.47}], "angles_degrees": {"F–Nb–F": [100, 130]}, "centre's_charge_e": {"intrinsic": 1.89, "Bader": 2.62}, "centre's_intrinsic_spin_population": 0.93, "dipole_moment_D": 0.0, "highest_filled_level_eV": -6.53, "orbital_gap_eV": 3.97, "zero_point_energy_kJ_per_mol": 21.6, "entropy_at_298_K_J_per_mol_K": 336, "strongest_harmonic_infrared_bands_[cm⁻¹,km/mol]": [[164, 59], [657, 118], [711, 485]], "atoms_Å": "Nb 0.000 0.000 0.000; F 0.040 1.350 -1.274; F -0.853 -0.076 1.647; F 1.773 0.017 0.551; F -0.960 -1.292 -0.924"}}, {"species": "NHtBu", "name": "tert-butylaminyl radical", "formula": "C4H10N", "smiles": "CC(C)(C)[NH]", "spin": "doublet", "⟨S²⟩_in_ωB97M-V": 0.754}], "run_times": ["search over shapes, conformers and spins, with the learned potential OrbMol-v2, 3 runs (5 to 20 atoms): 16 to 183 s each on 4 vCPUs (AMD EPYC).", "PBE0-D3(BJ) relaxations and vibrations, in our DFT code (20 atoms): 705 s on 8 vCPUs (AMD EPYC).", "single points in four functionals, with PBE0's charges and bond orders, in our DFT code (20 atoms): 223 s on 8 vCPUs (AMD EPYC).", "PBE0-D3(BJ) relaxations and vibrations, in our DFT code, 2 runs (5 to 15 atoms): 48 to 573 s each on 4 vCPUs (AMD EPYC).", "single points in four functionals, with PBE0's charges and bond orders, in our DFT code, 2 runs (5 to 15 atoms): 49 to 65 s each on 4 vCPUs (AMD EPYC).", "PBE0 single points without and with spin–orbit coupling, in our DFT code (20 atoms): 27 s on 8 vCPUs (AMD EPYC).", "CCSD(T) in a triple-zeta basis, and MP2 in a quadruple-zeta one, in our DFT code (20 atoms): 26 s on one H200.", "PBE0 single points without and with spin–orbit coupling, in our DFT code, 2 runs (5 to 15 atoms): 21 to 109 s each on 4 vCPUs (AMD EPYC).", "CCSD(T) in a triple-zeta basis, and MP2 in a quadruple-zeta one, in our DFT code (5 atoms): 115 s on 8 vCPUs (AMD EPYC).", "CCSD(T) in a triple-zeta basis, and MP2 in a quadruple-zeta one, in our DFT code (15 atoms): 133 s on 16 vCPUs (AMD EPYC).", "PBE0-D3(BJ) single points of the two unrelaxed fragments, in our DFT code (5 atoms): 10 s on 8 vCPUs (AMD EPYC)."]}